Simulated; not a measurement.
{"formula": "Ca4NTe2", "space_group": "I4/mmm", "property": "orbital make-up of the electronic states", "method": {"name": "r²SCAN+rVV10, with Löwdin's projections of the states", "program": "our DFT code", "known_error": "In our tests on 61 crystals, our DFT code and VASP agreed within 0.05 eV on a centre and 1 point on a share nine times in ten, but another choice of orbitals often changes a share by 10 to 60% of itself, and typically moves a centre by 0.1 eV, or by 0.3 for an early metal's d and 0.7 for a metal's p."}, "notes": ["Our DFT code projects the states on free atoms' orbitals, made orthogonal by Löwdin's method, and our own script averages over energy, so counts and shares are approximate.", "A shell's centre is the mean energy of the middle 80% of its filled states, over all its element's atoms, and its marks are the means around their 10% and 90% points. Its count includes its share of the bonds, so a formally empty shell has one too.", "What a shell has below the lowest energy that is counted, as in the 2s bands of N, O and F, is left out, so its count can be short.", "Energies are from the Fermi level, and states are counted down to −12 eV, or −17 for Te 5s. A shell may have gaps between its marks, so its centre is a mean and needn't be a level. Weight in a distant band can pull a mark far out, and the centre too.", "Densities of states are of both spins, and are converged to about 5%, except beside narrow peaks and in dips. Those at the Fermi level are averaged over about 0.1 eV, so beside a steep edge they take in its tail.", "The rest of the states lies in shells that aren't named, such as most elements' outer s, or in no orbital, as between the atoms. Most metals' empty p shells aren't projected on, so their neighbours' counts and shares take in part of that weight.", "The empty d shell of Ca is projected on for the shares, and not for the counts.", "The d shell of Ca is wide enough to take in part of the neighbours' states, so its weight at the Fermi level can be too high.", "These states are calculated without spin–orbit coupling, which would split Te 5p."], "values": {"filled_shells": {"N 2p": {"electrons_per_atom": 4.9, "centre_eV": -3.63, "lower_mark_eV": -4.6, "upper_mark_eV": -3.0}, "Te 5s": {"electrons_per_atom": 1.8, "centre_eV": -13.29, "lower_mark_eV": -13.5, "upper_mark_eV": -13.2}, "Te 5p": {"electrons_per_atom": 5.3, "centre_eV": -4.95, "lower_mark_eV": -5.9, "upper_mark_eV": -4.2}}, "states_at_the_fermi_level_per_eV_per_atom": 0.46, "mean_states_per_eV_per_atom_in_ranges_from_the_fermi_level": {"−1.5 to 0 eV": 0.096, "−0.3 to 0 eV": 0.27, "0 to 0.3 eV": 0.87, "0 to 1.5 eV": 1.02}, "shares_at_the_fermi_level_percent": {"Ca 3d": 79, "Te 5p": 2, "N 2p": 2, "Te 5s": 1, "the rest": 16}, "states_at_the_fermi_level_per_eV_per_atom_of_its_element": {"Ca 3d": 0.63, "N 2p": 0.059, "Te 5s": 0.009, "Te 5p": 0.037}}, "structure": {"cell": {"a": 4.776, "c": 15.707}, "sites": [["Ca", "4c", 0, 0.5, 0], ["Ca", "4e", 0, 0, 0.1545], ["N", "2a", 0, 0, 0], ["Te", "4e", 0, 0, 0.3568]], "relaxed_in": "r²SCAN+rVV10", "starting_structure": "a calculated one from the Alexandria database"}, "ground_state": {"method": "r²SCAN+rVV10", "program": "our DFT code", "energy_above_hull_meV_per_atom": 74, "magnetic_order": "none"}, "notes_on_the_results": {"notes": ["Within 1.5 eV of the Fermi level the density of states, per eV and atom and averaged over about 0.1 eV, is highest (1.25) at +0.80 eV. Unaveraged, it is under 0.002, as in a gap or a very light band, from about −2.53 to −1.18 eV."]}, "run_times": {"this_property": ["Our DFT code, r²SCAN+rVV10 single point with density of states, 2 runs (7 atoms, 8×8×8 k-mesh, 15×15×15 k-mesh for the density of states): 18 to 20 s each on 16 vCPUs (AMD EPYC).", "Of these, the runs added for the analysis of the shells (methods run: r²SCAN+rVV10) used 4.8 vCPU-minutes.", "Of these, the runs added for the analysis of the Fermi level (methods run: r²SCAN+rVV10) used 5.3 vCPU-minutes.", "A calculation may also rest on runs that weren't added for it."]}}